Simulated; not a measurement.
{"formula": "InTiVF6", "space_group": "C2/c", "property": "surface energy and band edges", "of": {"face": "(0 1 0)", "termination": "half a plane of In2F4, with TiV at 1.59 Å beneath it as cut"}, "method": {"name": "r²SCAN+U (U = 1.4 eV on Ti and 1 eV on V) on a slab", "program": "dft"}, "notes": ["The cut leaves half of one plane on each side, and a face that ends in a whole plane can have very different values.", "The cut breaks 6.3 In–F (2.73 to 2.77 Å), 3.1 Ti–F (1.98 Å) and 3.1 V–F (2.10 Å) bonds per nm², for the two new faces together.", "In the slab, the orbitals that have a U started from the crystal's own filling. The free atoms were slightly shaken. The outer ions' other fillings weren't searched, and one may lie lower.", "The slab is bare and stoichiometric. A learned potential (PET-OMat) chose its cut and starting positions, from which r²SCAN+U relaxed it.", "The remaining notes are on the crystal's structure and ground state.", "The crystal's structure is within 0.1 Å of space group P-31c.", "In our tests on five chlorides and bromides, the gap in r²SCAN with a U was up to 1.5 eV too narrow. We have tested no fluoride, whose gap may be several eV too narrow.", "r²SCAN+U can choose the wrong magnetic order, or give one to a crystal that really has none.", "With a U, an order of the d orbitals can distort a crystal far more than it really does."], "caution": "Some of these results are doubtful; see the notes after them.", "values": {"surface_energy_J_per_m2": null, "ionisation_energy_eV": null, "electron_affinity_eV": null}, "structure": {"cell": {"a": 5.479, "b": 9.568, "c": 11.656, "beta": 90.37}, "sites": [["In", "4a", 0, 0, 0], ["Ti", "4e", 0, 0.3359, 0.25], ["V", "4e", 0, 0.6692, 0.25], ["F", "8f", 0.1275, 0.4949, 0.1596], ["F", "8f", 0.1704, 0.191, 0.1597], ["F", "8f", 0.1913, 0.1818, 0.6567]], "relaxed_in": "r²SCAN+U (U = 1.4 eV on Ti and 1 eV on V)", "starting_structure": "a calculated one from the Alexandria database", "slab": {"atoms": 72, "thickness_A": 19.1, "surface_cell": {"a": 5.48, "b": 11.66, "gamma": 90.4}}}, "ground_state": {"method": "r²SCAN+U", "program": "dft", "energy_above_hull_meV_per_atom": 75, "magnetic_order": "antiferromagnetic"}, "notes_on_the_results": {"notes": ["The slab, or the cell that it's set against, may not have kept the crystal's state of spins and orbitals. So its figures are unreliable, and none is given as a value.", "The remaining notes are on the crystal's structure and ground state.", "The crystal's relaxation began in space group P-31c with 18 atoms in the primitive cell, and didn't keep that symmetry."], "on_the_method": {"known_error": "None applies, since it gives no value."}}, "run_times": {"this_property": ["The learned potential PET-OMat, first guess at the structure, which DFT may not use (36 atoms): 16 s on 4 vCPUs (AMD EPYC).", "The learned potential PET-OMat, screening and relaxations of candidate slabs, 5 runs: from 13 s (at most 96 atoms) to 14 min (at most 200 atoms, 11 faces) on 16 vCPUs (AMD EPYC), summing to 22 min.", "r²SCAN+U relaxation in a fixed cell, 9 runs (spin-polarised): from 2.1 min (36 atoms, 24 k-points, 11 steps) to 55 min (108 atoms, 4 k-points, cell with vacuum, 34 steps) on 16 vCPUs, summing to 2.0 h.", "r²SCAN+U single point, 10 runs (spin-polarised): from 14 s (36 atoms, 24 k-points) to 4.3 min (108 atoms, 4 k-points, cell with vacuum) on 16 vCPUs, summing to 13 min.", "r²SCAN+U single point with band energies, 2 runs (spin-polarised): 10 s (36 atoms, 18 k-points, bands at 1 k-point) and 2.9 min (72 atoms, 12 k-points, bands at 22 k-points, cell with vacuum) on 16 vCPUs (AMD EPYC).", "HSE06 single point with band energies (36 atoms, 18 k-points, bands at 1 k-point, spin-polarised): 98 s on 32 vCPUs (Intel Xeon).", "HSE06 single point (36 atoms, 6 k-points, spin-polarised, cell with vacuum): 76 min on 16 vCPUs (Intel Xeon).", "Together these used 63 vCPU-hours.", "These runs were for 5 cuts of its faces together."]}}